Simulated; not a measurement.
{"formula": "SrCaBiF2", "space_group": "I4mm", "property": "relaxed structure and formation energy", "method": {"name": "r²SCAN", "program": "dft", "known_error": "On oxides and halides in our tests, it missed measured formation enthalpies by 0.07 eV per atom and volumes by 1% on average. Its competing phases and elements may have used any of our builds. Put on one zero, their energies agreed within 0.13 meV per atom in nine of ten, but about one magnetic run in fifty ended in another state."}, "notes": ["A learned potential took the relaxation's first steps, and DFT finished it. No distortion of lower symmetry was looked for, except any that an order of spins or orbitals brings, so the crystal may be unstable against one.", "The values with spin–orbit coupling rest on a further run, with no atom moved. All the others leave it out.", "The hull is built from a list of measured and predicted phases of these elements, in the same method. Most of those were relaxed by a learned potential and then loosely by DFT, which in a few left the potential's cell as it was.", "Without spin–orbit coupling, which lowers free atoms of Tl, Pb, Bi and Po, the cohesive energy is too high.", "The states at the Fermi level are averaged over about 0.1 eV.", "The formation energy is relative to fcc Sr (ferromagnetic in r²SCAN, unlike the real metal; the moments lower that metal by about 8 meV per Sr atom), fcc Ca, rhombohedral Bi and F₂ molecules.", "Our list of phases has no other structure of this formula, so none was compared."], "values": {"formation_energy_eV_per_atom": -2.941, "energy_above_hull_meV_per_atom": 13, "cohesive_energy_eV_per_atom": 4.52, "band_gap_eV": 0.0, "states_at_fermi_level_per_eV_per_atom": 0.13, "unenhanced_sommerfeld_coefficient_mJ_per_K2_per_mol_of_atoms": 0.31, "density_g_per_cm3": 5.66, "volume_Å3_per_atom": 21.98, "magnetic_order": "none", "formation_energy_with_spin_orbit_eV_per_atom": -2.944, "band_gap_with_spin_orbit_eV": 0.0, "states_at_fermi_level_with_spin_orbit_per_eV_per_atom": 0.13, "dimensions_of_bonding": 3, "is_polar": true, "nearest_neighbours_Å": {"Ca–F": 2.34, "Sr–F": 2.47, "Ca–Bi": 3.5}, "neighbours": {"Sr": "4 F at 2.47 Å and 4 Bi at 3.56 Å", "Ca": "4 F at 2.34 Å and 4 Bi at 3.50 Å", "Bi": "4 Ca at 3.50 Å and 4 Sr at 3.56 Å", "F": "2 Ca at 2.34 Å and 2 Sr at 2.47 Å"}, "shortest_distances_of_other_pairs_Å": {"Sr–Ca": 3.9, "Sr–Sr": 3.96, "Ca–Ca": 3.96, "Bi–Bi": 3.96}, "lowest_mixture_of_other_formulas": [{"formula": "CaF2", "space_group": "Fm-3m", "share_of_atoms": 0.6, "formation_energy_eV_per_atom": -4.245, "structure_is_from": "the Materials Project"}, {"formula": "SrBi", "space_group": "P-62m", "share_of_atoms": 0.4, "formation_energy_eV_per_atom": -1.019, "structure_is_by_analogy": true}], "energy_above_that_mixture_meV_per_atom": 13}, "structure": {"cell": {"a": 3.958, "c": 14.033}, "sites": [["Sr", "2a", 0, 0, 0], ["Ca", "2a", 0, 0, 0.3068], ["Bi", "2a", 0, 0, 0.6572], ["F", "4b", 0, 0.5, 0.3952]], "relaxed_in": "r²SCAN", "before_relaxation": {"source": "a calculated one from the Alexandria database", "space_group": "I4mm", "cell": {"a": 3.997, "c": 14.202}, "sites": [["Sr", "2a", 0, 0, 0], ["Ca", "2a", 0, 0, 0.3066], ["Bi", "2a", 0, 0, 0.6568], ["F", "4b", 0, 0.5, 0.3949]]}}, "notes_on_the_results": {"notes": ["Through its 4 F, Sr shares edges with 4 Ca, and corners with 4 Sr (Sr–F–Sr 107°). Through its 4 F, Ca shares edges with 4 Sr, and corners with 4 Ca (Ca–F–Ca 116°). That count leaves out Bi.", "No moments survive from a start with parallel spins."]}, "run_times": {"relaxation_and_ground_state": ["The learned potential PET-MAD, first guess at the structure, which DFT may not use (5 atoms): 13 s on 4 vCPUs (AMD EPYC).", "r²SCAN single point, 4 runs (5 atoms): from 8 s (400 k-points, light settings) to 16 s (800 k-points) on 4 vCPUs (AMD EPYC), summing to 48 s.", "r²SCAN relaxation (5 atoms, 400 k-points, 5 steps): 15 s on 4 vCPUs (AMD EPYC).", "r²SCAN single point with band energies (5 atoms, 400 k-points, bands at 184 k-points): 21 s on 4 vCPUs (AMD EPYC).", "r²SCAN single point with density of states (5 atoms, 243 k-points, 1,944-point k-mesh for the density of states): 13 s on 4 vCPUs (AMD EPYC).", "r²SCAN+SOC single point with density of states (5 atoms, 243 k-points, 1,944-point k-mesh for the density of states): 17 s on 16 vCPUs (AMD EPYC).", "Together these used 12 vCPU-minutes."]}}